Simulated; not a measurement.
{"material": "YS on SiGe(001)", "family": "metallic compounds on silicon and germanium", "design": {"semiconductor": "SiGe", "face": "(001)", "contact": "YS"}, "name": "YS on SiGe(001)", "semiconductor": "SiGe", "semiconductor_face": "(001)", "contact": "YS", "contact_structure": "relaxed from COD 1539528", "contact_space_group": "Fm-3m", "spin": "none, so any magnetic order is left out", "terminating_element": null, "segregated_element": null, "method": "Periodic cells of alternating semiconductor and contact, each with two interfaces and its own orientation of the contact, which takes the strain. The learned potential PET-MAD chose each cell's endings and arrangement. Our DFT code then relaxed all but the semiconductor's middle in r²SCAN (PAW, 480 eV). A barrier joins r²SCAN's Fermi level to the bulk's HSE06 band edges through the electrostatic potential in that middle, with spin–orbit coupling in the valence edge. It and the interface energy are means of the cell's two interfaces. The interface energy is against the bulk semiconductor and the strained contact, whose strain energy is the learned potential's, at the chemical potentials given, which are in the middle of any range that is left free, and against the pure element for any added atoms. That with no reservoir has each cell at the potentials that favour it least, of those that the two crystals allow. A relaxation has settled once its forces are under 0.12 eV/Å and the next step promises under 0.03 eV, or once they are under 0.35 eV/Å and two steps have gained under 0.03 eV.", "check_against_measurements": {"summary": "This method failed its comparison with measurements on such contacts. Against published barriers of 12 compound contacts on Si and Ge, half of them sputtered nitrides and most with one reading, it was 0.30 eV off (root mean square). The difference between two contacts was 0.36 eV off, which is worse than the 0.26 eV of predicting none, and had the right sign in only 7 of 18 pairs that differ by 0.2 eV or more. Three of the nitrides, including the worst miss, had an amorphous layer at the interface, which the calculation lacks, but it fails without them too. SiGe and interface energies are unchecked. So these values are this method's, and aren't known to be a real contact's.", "properties": {}}, "notes": ["every interface is clean and at 0 K; the search lets the outer 3 to 4 Å of each crystal mix, which for a reactive metal can take up most or all of the contact, as that may be only 11 Å thick", "the search is short and can miss the lowest arrangement, and the barriers have no image lowering or band bending", "the k-mesh is shifted to leave out the zone's centre, so states at a band's very edge aren't sampled; a negative barrier means that the Fermi level lies in the band, and its size is rough", "VASP supplied the band edges' small steps from the k-mesh to the true extrema, and the spin–orbit shift", "SiGe is an ordered crystal, which stands for the alloy with equal parts"], "caution": "Some of these results are doubtful; see the notes after them.", "electron_barrier_eV": 1.0, "hole_barrier_eV": 0.04, "hse06_band_gap_eV": 1.03, "interface_energy_J_per_m2": 0.54, "interface_energy_with_no_reservoir_J_per_m2": 0.54, "values_are": "means over the cells", "cells_without_a_result": 0, "barrier_standard_error_eV": 0.13, "barrier_standard_error_is": "from these cells' scatter", "chemical_potentials_against_the_elements_eV": {"Si": 0.01, "Ge": 0.01, "Y": -2.28, "S": -2.28}, "cells": [{"contact_face": "(100)", "contact_strains_percent": [0.3, 0.3], "area_angstrom2": 61.5, "formula": "Ge36S20Si32Y20", "electron_barrier_eV": 1.12, "hole_barrier_eV": -0.09, "interface_energy_J_per_m2": 0.53, "k_mesh": [4, 4, 1], "largest_force_eV_per_angstrom": 0.089, "relaxation_settled": true, "thickest_mixed_layer_angstrom": 0.0, "contact_atoms": 40, "contact_atoms_over_3.6_angstrom_from_the_semiconductors": 32, "structure_from_the_learned_potential": {"lattice_angstrom": [[7.841, 0.0, 0.0], [0.0, 7.841, 0.0], [-3.866, 3.889, 39.192]], "species": ["Y", "Y", "S", "S", "S", "S", "Y", "Y", "S", "S", "S", "S", "Y", "Y", "Y", "Y", "Ge", "Ge", "Ge", "Ge", "Si", "Si", "Si", "Si", "Ge", "Ge", "Ge", "Ge", "Si", "Si", "Si", "Si", "Ge", "Ge", "Ge", "Ge", "Si", "Si", "Si", "Si", "Ge", "Ge", "Ge", "Ge", "Si", "Si", "Si", "Si", "Ge", "Ge", "Ge", "Ge", "Si", "Si", "Si", "Si", "Ge", "Ge", "Ge", "Ge", "Si", "Si", "Si", "Si", "Ge", "Ge", "Ge", "Ge", "Si", "Si", "Si", "Si", "Ge", "Ge", "Ge", "Ge", "Si", "Si", "Si", "Si", "Ge", "Ge", "Ge", "Ge", "Y", "Y", "Y", "Y", "S", "S", "S", "S", "Y", "Y", "Y", "Y", "S", "S", "S", "S", "Y", "Y", "Y", "Y", "S", "S", "S", "S"], "cartesian_positions_angstrom": [[5.872, 7.87, -16.214], [1.951, 7.869, -16.214], [-0.01, 5.907, -16.083], [3.91, 5.907, -16.082], [3.91, 1.992, -16.083], [-0.01, 1.992, -16.083], [1.951, 3.948, -16.16], [5.872, 3.948, -16.16], [5.87, 7.869, -13.465], [1.95, 7.869, -13.465], [1.949, 3.949, -13.332], [5.87, 3.949, -13.332], [-0.011, 5.926, -13.238], [3.91, 5.926, -13.237], [-0.011, 1.971, -13.239], [3.91, 1.971, -13.239], [7.841, 6.537, -10.384], [3.921, 6.537, -10.384], [7.841, 1.321, -10.387], [3.92, 1.321, -10.387], [5.88, 6.032, -9.059], [1.96, 6.032, -9.059], [5.88, 1.82, -9.06], [1.959, 1.82, -9.06], [5.881, 3.925, -7.787], [1.96, 3.925, -7.788], [5.881, 7.846, -7.509], [1.961, 7.846, -7.509], [3.92, 3.921, -6.325], [3.921, 0.001, -6.18], [-0.0, 3.921, -6.324], [-0.0, 0.001, -6.18], [3.921, 5.881, -4.852], [3.921, 1.96, -4.852], [0.0, 5.881, -4.852], [0.0, 1.96, -4.852], [5.881, 1.96, -3.465], [5.881, 5.881, -3.465], [1.96, 1.96, -3.465], [1.96, 5.881, -3.465], [5.881, 3.921, -2.079], [5.881, 0.0, -2.079], [1.96, 3.921, -2.079], [1.96, 0.0, -2.079], [0.0, 0.0, -0.693], [0.0, 3.921, -0.693], [3.921, 0.0, -0.693], [3.921, 3.921, -0.693], [0.0, 1.96, 0.693], [0.0, 5.881, 0.693], [3.921, 1.96, 0.693], [3.921, 5.881, 0.693], [1.96, 5.881, 2.079], [1.96, 1.96, 2.079], [5.881, 5.881, 2.079], [5.881, 1.96, 2.079], [1.96, 0.0, 3.465], [1.96, 3.921, 3.465], [5.881, 0.0, 3.465], [5.881, 3.921, 3.465], [3.921, 3.921, 4.852], [3.921, 0.0, 4.852], [7.841, 3.921, 4.852], [7.841, 0.0, 4.852], [3.953, 5.88, 6.245], [3.889, 1.959, 6.245], [7.808, 5.879, 6.247], [7.874, 1.959, 6.247], [1.96, 5.877, 7.566], [5.88, 1.957, 7.566], [1.962, 1.956, 7.718], [5.878, 5.877, 7.718], [1.958, 7.74, 9.038], [5.881, 3.82, 9.04], [5.882, 0.091, 9.039], [1.958, 4.012, 9.039], [3.918, 3.911, 10.461], [3.919, 7.834, 10.459], [7.839, 7.832, 10.462], [-0.002, 3.914, 10.463], [4.54, 5.872, 11.769], [0.62, 1.951, 11.77], [7.217, 5.872, 11.776], [3.296, 1.949, 11.776], [0.02, 5.879, 14.632], [3.984, 5.878, 14.633], [3.94, 1.958, 14.632], [0.064, 1.958, 14.634], [2.001, 7.808, 14.796], [2.001, 3.95, 14.78], [5.922, 3.886, 14.78], [5.921, 0.029, 14.796], [2.003, 7.83, 17.586], [2.004, 3.927, 17.565], [5.924, 7.848, 17.586], [5.924, 3.91, 17.565], [3.954, 1.957, 17.47], [0.033, 5.881, 17.47], [0.051, 1.958, 17.472], [3.971, 5.882, 17.472], [0.045, 5.876, 20.287], [0.046, 1.959, 20.288], [3.967, 5.876, 20.288], [3.966, 1.959, 20.287], [5.925, 7.839, 20.311], [5.925, 3.918, 20.273], [2.004, 7.838, 20.311], [2.005, 3.918, 20.273]]}, "structure_relaxed_in_r2scan": {"lattice_angstrom": [[7.841, 0.0, 0.0], [0.0, 7.841, 0.0], [-3.867, 3.893, 39.163]], "species": ["Y", "Y", "S", "S", "S", "S", "Y", "Y", "S", "S", "S", "S", "Y", "Y", "Y", "Y", "Ge", "Ge", "Ge", "Ge", "Si", "Si", "Si", "Si", "Ge", "Ge", "Ge", "Ge", "Si", "Si", "Si", "Si", "Ge", "Ge", "Ge", "Ge", "Si", "Si", "Si", "Si", "Ge", "Ge", "Ge", "Ge", "Si", "Si", "Si", "Si", "Ge", "Ge", "Ge", "Ge", "Si", "Si", "Si", "Si", "Ge", "Ge", "Ge", "Ge", "Si", "Si", "Si", "Si", "Ge", "Ge", "Ge", "Ge", "Si", "Si", "Si", "Si", "Ge", "Ge", "Ge", "Ge", "Si", "Si", "Si", "Si", "Ge", "Ge", "Ge", "Ge", "Y", "Y", "Y", "Y", "S", "S", "S", "S", "Y", "Y", "Y", "Y", "S", "S", "S", "S", "Y", "Y", "Y", "Y", "S", "S", "S", "S"], "cartesian_positions_angstrom": [[5.873, 7.861, -16.21], [1.952, 7.872, -16.211], [-0.003, 5.907, -16.055], [3.907, 5.907, -16.054], [3.917, 1.983, -16.054], [-0.013, 1.984, -16.053], [1.952, 3.939, -16.184], [5.872, 3.952, -16.186], [5.872, 7.871, -13.476], [1.952, 7.866, -13.478], [1.951, 3.952, -13.368], [5.873, 3.943, -13.37], [-0.012, 5.928, -13.185], [3.916, 5.926, -13.184], [-0.005, 1.971, -13.184], [3.909, 1.971, -13.183], [7.843, 6.527, -10.371], [3.92, 6.528, -10.371], [7.841, 1.314, -10.377], [3.922, 1.314, -10.376], [5.882, 6.012, -9.052], [1.961, 6.011, -9.05], [5.882, 1.831, -9.054], [1.961, 1.83, -9.055], [5.881, 3.921, -7.778], [1.961, 3.92, -7.778], [5.881, 7.842, -7.514], [1.96, 7.843, -7.514], [3.922, 3.921, -6.318], [3.921, 0.0, -6.186], [0.0, 3.921, -6.317], [0.0, 0.0, -6.186], [3.921, 5.881, -4.852], [3.921, 1.96, -4.852], [0.0, 5.881, -4.852], [0.0, 1.96, -4.852], [5.881, 1.96, -3.465], [5.881, 5.881, -3.465], [1.96, 1.96, -3.465], [1.96, 5.881, -3.465], [5.881, 3.921, -2.079], [5.881, 0.0, -2.079], [1.96, 3.921, -2.079], [1.96, 0.0, -2.079], [0.0, 0.0, -0.693], [0.0, 3.921, -0.693], [3.921, 0.0, -0.693], [3.921, 3.921, -0.693], [0.0, 1.96, 0.693], [0.0, 5.881, 0.693], [3.921, 1.96, 0.693], [3.921, 5.881, 0.693], [1.96, 5.881, 2.079], [1.96, 1.96, 2.079], [5.881, 5.881, 2.079], [5.881, 1.96, 2.079], [1.96, 0.0, 3.465], [1.96, 3.921, 3.465], [5.881, 0.0, 3.465], [5.881, 3.921, 3.465], [3.921, 3.921, 4.852], [3.921, 0.0, 4.852], [7.841, 3.921, 4.852], [7.841, 0.0, 4.852], [3.957, 5.88, 6.25], [3.884, 1.96, 6.251], [7.804, 5.88, 6.251], [7.878, 1.96, 6.25], [1.961, 5.878, 7.566], [5.882, 1.959, 7.566], [1.96, 1.959, 7.728], [5.88, 5.879, 7.728], [1.96, 7.742, 9.043], [5.882, 3.822, 9.045], [5.881, 0.094, 9.043], [1.961, 4.014, 9.045], [3.921, 3.916, 10.456], [3.92, 7.839, 10.453], [7.842, 7.837, 10.454], [0.001, 3.918, 10.456], [4.551, 5.878, 11.756], [0.63, 1.956, 11.757], [7.212, 5.878, 11.763], [3.29, 1.955, 11.763], [0.041, 5.879, 14.57], [3.978, 5.879, 14.575], [3.963, 1.96, 14.57], [0.056, 1.96, 14.576], [2.007, 7.813, 14.818], [2.008, 3.947, 14.807], [5.928, 3.891, 14.805], [5.928, 0.025, 14.819], [2.005, 7.838, 17.587], [2.005, 3.92, 17.577], [5.926, 7.841, 17.588], [5.926, 3.918, 17.576], [3.96, 1.959, 17.444], [0.04, 5.878, 17.444], [0.049, 1.96, 17.448], [3.969, 5.878, 17.448], [0.026, 5.874, 20.282], [0.064, 1.962, 20.284], [3.984, 5.874, 20.285], [3.946, 1.962, 20.282], [5.926, 7.854, 20.285], [5.926, 3.903, 20.263], [2.005, 7.823, 20.284], [2.005, 3.934, 20.263]]}}, {"contact_face": "(100)", "contact_strains_percent": [0.3, 0.3], "area_angstrom2": 76.9, "formula": "Ge45S25Si40Y25", "electron_barrier_eV": 0.87, "hole_barrier_eV": 0.16, "interface_energy_J_per_m2": 0.54, "k_mesh": [4, 4, 1], "largest_force_eV_per_angstrom": 0.059, "relaxation_settled": true, "thickest_mixed_layer_angstrom": 0.0, "contact_atoms": 50, "contact_atoms_over_3.6_angstrom_from_the_semiconductors": 32, "structure_from_the_learned_potential": {"lattice_angstrom": [[3.921, 7.841, 0.0], [-7.841, 3.921, 0.0], [-3.41, 1.101, 39.046]], "species": ["S", "Y", "S", "Y", "Y", "Y", "S", "Y", "S", "S", "S", "S", "S", "S", "S", "Y", "Y", "Y", "Y", "Y", "Ge", "Ge", "Ge", "Ge", "Ge", "Si", "Si", "Si", "Si", "Si", "Ge", "Ge", "Ge", "Ge", "Ge", "Si", "Si", "Si", "Si", "Si", "Ge", "Ge", "Ge", "Ge", "Ge", "Si", "Si", "Si", "Si", "Si", "Ge", "Ge", "Ge", "Ge", "Ge", "Si", "Si", "Si", "Si", "Si", "Ge", "Ge", "Ge", "Ge", "Ge", "Si", "Si", "Si", "Si", "Si", "Ge", "Ge", "Ge", "Ge", "Ge", "Si", "Si", "Si", "Si", "Si", "Ge", "Ge", "Ge", "Ge", "Ge", "Si", "Si", "Si", "Si", "Si", "Ge", "Ge", "Ge", "Ge", "Ge", "Si", "Si", "Si", "Si", "Si", "Ge", "Ge", "Ge", "Ge", "Ge", "Y", "Y", "Y", "Y", "Y", "S", "S", "S", "S", "S", "S", "S", "Y", "S", "Y", "Y", "Y", "S", "Y", "S", "Y", "Y", "Y", "Y", "Y", "S", "S", "S", "S", "S"], "cartesian_positions_angstrom": [[-1.654, 3.109, -16.016], [-1.254, 5.833, -16.143], [-0.857, 8.575, -15.956], [-4.395, 3.477, -16.134], [1.078, 2.736, -16.093], [-3.592, 8.981, -16.104], [-4.011, 6.232, -16.055], [1.874, 8.227, -16.06], [-7.154, 3.901, -15.919], [1.501, 5.477, -15.927], [-1.291, 5.8, -13.43], [-4.449, 3.443, -13.446], [1.118, 2.824, -13.32], [-3.485, 8.887, -13.345], [1.886, 8.306, -13.287], [-3.997, 6.168, -13.268], [1.578, 5.548, -12.736], [-7.19, 3.961, -12.897], [-0.738, 8.526, -12.628], [-1.619, 3.26, -12.068], [-0.054, 5.922, -10.523], [-3.88, 5.203, -10.457], [-4.014, 10.544, -10.378], [-0.031, 1.431, -10.29], [-3.887, 2.479, -10.31], [-1.962, 5.813, -9.113], [1.891, 5.964, -9.074], [-5.83, 5.75, -9.075], [-2.017, 9.92, -9.07], [-1.97, 1.963, -8.914], [-5.826, 7.829, -7.76], [-2.011, 7.846, -7.755], [-1.866, 3.951, -7.578], [1.869, 7.826, -7.564], [-5.879, 3.924, -7.537], [-0.098, 7.844, -6.247], [-3.874, 3.92, -6.227], [-3.922, 7.844, -6.286], [-0.038, 0.001, -6.225], [0.094, 3.922, -6.254], [-3.921, 1.96, -4.852], [-3.921, 5.881, -4.852], [-3.921, 9.802, -4.852], [0.0, 1.96, -4.852], [0.0, 5.881, -4.852], [1.96, 5.881, -3.465], [-1.96, 1.96, -3.465], [-1.96, 5.881, -3.465], [-1.96, 9.802, -3.465], [-5.881, 5.881, -3.465], [1.96, 7.841, -2.079], [-1.96, 3.921, -2.079], [-1.96, 7.841, -2.079], [-5.881, 3.921, -2.079], [1.96, 3.921, -2.079], [-3.921, 7.841, -0.693], [0.0, 0.0, -0.693], [0.0, 3.921, -0.693], [0.0, 7.841, -0.693], [-3.921, 3.921, -0.693], [-3.921, 9.802, 0.693], [0.0, 1.96, 0.693], [0.0, 5.881, 0.693], [-3.921, 1.96, 0.693], [-3.921, 5.881, 0.693], [-1.96, 5.881, 2.079], [-1.96, 9.802, 2.079], [-5.881, 5.881, 2.079], [1.96, 5.881, 2.079], [-1.96, 1.96, 2.079], [-1.96, 7.841, 3.465], [-5.881, 3.921, 3.465], [1.96, 3.921, 3.465], [1.96, 7.841, 3.465], [-1.96, 3.921, 3.465], [0.0, 3.921, 4.852], [0.0, 7.841, 4.852], [-3.921, 3.921, 4.852], [-3.921, 7.841, 4.852], [0.0, 0.0, 4.852], [0.019, 5.874, 6.251], [-3.915, 1.953, 6.234], [-3.93, 5.886, 6.238], [-3.938, 9.806, 6.252], [0.003, 1.96, 6.248], [-1.96, 9.843, 7.609], [-1.961, 5.84, 7.605], [-1.962, 1.856, 7.638], [-5.881, 5.973, 7.65], [1.96, 5.878, 7.699], [-1.96, 7.838, 8.92], [-1.943, 3.826, 8.949], [-5.907, 4.006, 8.967], [1.959, 7.79, 9.158], [1.978, 3.967, 9.162], [-3.92, 3.898, 10.3], [-0.12, 7.773, 10.463], [-3.779, 7.881, 10.469], [-0.084, 3.843, 10.466], [-7.763, 3.915, 10.513], [-3.38, 5.836, 11.679], [-0.514, 9.823, 11.7], [-0.735, 5.776, 11.778], [-3.24, 9.832, 11.851], [-0.039, 1.902, 11.919], [-5.239, 4.256, 13.428], [1.27, 9.038, 14.008], [-1.995, 6.499, 14.31], [0.334, 3.51, 14.162], [-4.199, 9.694, 14.662], [-2.427, 3.814, 14.702], [-4.781, 6.97, 14.702], [0.92, 6.291, 14.755], [0.074, 0.638, 14.811], [-1.475, 9.231, 14.856], [0.402, 3.431, 17.294], [-1.938, 6.536, 17.338], [-2.345, 3.8, 17.485], [-4.267, 9.68, 17.44], [-4.694, 6.923, 17.47], [0.824, 6.177, 17.511], [-1.513, 9.292, 17.555], [1.224, 8.913, 17.398], [0.049, 0.671, 17.518], [-5.064, 4.19, 17.416], [0.437, 3.425, 20.174], [-1.918, 6.548, 20.221], [-4.277, 9.693, 20.241], [1.212, 8.905, 20.248], [-5.054, 4.202, 20.221], [0.82, 6.166, 20.228], [-1.53, 9.294, 20.271], [0.036, 0.679, 20.216], [-2.312, 3.808, 20.22], [-4.662, 6.946, 20.19]]}, "structure_relaxed_in_r2scan": {"lattice_angstrom": [[3.921, 7.841, 0.0], [-7.841, 3.921, 0.0], [-3.406, 1.104, 39.086]], "species": ["S", "Y", "S", "Y", "Y", "Y", "S", "Y", "S", "S", "S", "S", "S", "S", "S", "Y", "Y", "Y", "Y", "Y", "Ge", "Ge", "Ge", "Ge", "Ge", "Si", "Si", "Si", "Si", "Si", "Ge", "Ge", "Ge", "Ge", "Ge", "Si", "Si", "Si", "Si", "Si", "Ge", "Ge", "Ge", "Ge", "Ge", "Si", "Si", "Si", "Si", "Si", "Ge", "Ge", "Ge", "Ge", "Ge", "Si", "Si", "Si", "Si", "Si", "Ge", "Ge", "Ge", "Ge", "Ge", "Si", "Si", "Si", "Si", "Si", "Ge", "Ge", "Ge", "Ge", "Ge", "Si", "Si", "Si", "Si", "Si", "Ge", "Ge", "Ge", "Ge", "Ge", "Si", "Si", "Si", "Si", "Si", "Ge", "Ge", "Ge", "Ge", "Ge", "Si", "Si", "Si", "Si", "Si", "Ge", "Ge", "Ge", "Ge", "Ge", "Y", "Y", "Y", "Y", "Y", "S", "S", "S", "S", "S", "S", "S", "Y", "S", "Y", "Y", "Y", "S", "Y", "S", "Y", "Y", "Y", "Y", "Y", "S", "S", "S", "S", "S"], "cartesian_positions_angstrom": [[-1.668, 3.105, -16.051], [-1.27, 5.829, -16.124], [-0.878, 8.575, -16.016], [-4.41, 3.473, -16.107], [1.068, 2.745, -16.078], [-3.602, 8.983, -16.081], [-4.02, 6.234, -16.065], [1.866, 8.225, -16.061], [-7.156, 3.9, -15.948], [1.494, 5.477, -15.971], [-1.277, 5.823, -13.44], [-4.483, 3.453, -13.437], [1.131, 2.822, -13.337], [-3.517, 8.891, -13.354], [1.859, 8.307, -13.321], [-3.988, 6.168, -13.245], [1.545, 5.56, -12.715], [-7.219, 3.973, -12.883], [-0.753, 8.564, -12.607], [-1.597, 3.305, -11.974], [-0.05, 5.925, -10.493], [-3.865, 5.189, -10.457], [-4.016, 10.556, -10.374], [-0.035, 1.409, -10.276], [-3.878, 2.455, -10.291], [-1.966, 5.814, -9.07], [1.894, 5.948, -9.06], [-5.835, 5.746, -9.068], [-2.016, 9.919, -9.06], [-1.966, 1.955, -8.898], [-5.825, 7.822, -7.748], [-2.007, 7.85, -7.736], [-1.865, 3.939, -7.568], [1.877, 7.818, -7.555], [-5.876, 3.923, -7.535], [-0.085, 7.845, -6.237], [-3.874, 3.916, -6.222], [-3.922, 7.842, -6.279], [-0.032, 0.0, -6.22], [0.091, 3.919, -6.245], [-3.921, 1.96, -4.852], [-3.921, 5.881, -4.852], [-3.921, 9.802, -4.852], [0.0, 1.96, -4.852], [0.0, 5.881, -4.852], [1.96, 5.881, -3.465], [-1.96, 1.96, -3.465], [-1.96, 5.881, -3.465], [-1.96, 9.802, -3.465], [-5.881, 5.881, -3.465], [1.96, 7.841, -2.079], [-1.96, 3.921, -2.079], [-1.96, 7.841, -2.079], [-5.881, 3.921, -2.079], [1.96, 3.921, -2.079], [-3.921, 7.841, -0.693], [0.0, 0.0, -0.693], [0.0, 3.921, -0.693], [0.0, 7.841, -0.693], [-3.921, 3.921, -0.693], [-3.921, 9.802, 0.693], [0.0, 1.96, 0.693], [0.0, 5.881, 0.693], [-3.921, 1.96, 0.693], [-3.921, 5.881, 0.693], [-1.96, 5.881, 2.079], [-1.96, 9.802, 2.079], [-5.881, 5.881, 2.079], [1.96, 5.881, 2.079], [-1.96, 1.96, 2.079], [-1.96, 7.841, 3.465], [-5.881, 3.921, 3.465], [1.96, 3.921, 3.465], [1.96, 7.841, 3.465], [-1.96, 3.921, 3.465], [0.0, 3.921, 4.852], [0.0, 7.841, 4.852], [-3.921, 3.921, 4.852], [-3.921, 7.841, 4.852], [0.0, 0.0, 4.852], [0.02, 5.874, 6.246], [-3.915, 1.953, 6.228], [-3.93, 5.888, 6.231], [-3.936, 9.808, 6.249], [0.003, 1.961, 6.242], [-1.954, 9.845, 7.6], [-1.96, 5.846, 7.595], [-1.964, 1.871, 7.623], [-5.878, 5.972, 7.635], [1.962, 5.877, 7.682], [-1.959, 7.842, 8.914], [-1.935, 3.836, 8.935], [-5.895, 4.011, 8.952], [1.953, 7.795, 9.13], [1.984, 3.971, 9.144], [-3.911, 3.909, 10.282], [-0.119, 7.781, 10.446], [-3.777, 7.879, 10.452], [-0.068, 3.849, 10.446], [-7.769, 3.911, 10.459], [-3.357, 5.839, 11.66], [-0.493, 9.838, 11.677], [-0.746, 5.779, 11.763], [-3.225, 9.848, 11.841], [-0.045, 1.908, 11.881], [-5.272, 4.286, 13.335], [1.236, 9.028, 13.984], [-2.004, 6.473, 14.277], [0.324, 3.48, 14.123], [-4.199, 9.709, 14.626], [-2.422, 3.792, 14.724], [-4.776, 6.985, 14.713], [0.915, 6.261, 14.748], [0.055, 0.657, 14.816], [-1.488, 9.202, 14.835], [0.411, 3.424, 17.346], [-1.932, 6.533, 17.362], [-2.339, 3.794, 17.467], [-4.267, 9.667, 17.438], [-4.695, 6.915, 17.447], [0.827, 6.169, 17.472], [-1.502, 9.278, 17.513], [1.234, 8.893, 17.428], [0.057, 0.659, 17.497], [-5.06, 4.18, 17.441], [0.418, 3.409, 20.222], [-1.927, 6.552, 20.234], [-4.256, 9.683, 20.233], [1.209, 8.923, 20.265], [-5.06, 4.194, 20.237], [0.825, 6.167, 20.238], [-1.526, 9.291, 20.271], [0.032, 0.67, 20.237], [-2.318, 3.814, 20.232], [-4.67, 6.941, 20.207]]}}], "notes_on_the_results": {"notes": ["at hole barriers under 0.13 eV the Fermi level is inside r²SCAN's own valence band, whose holes may hold the barrier up"]}, "run_times": ["structure search with the learned potential PET-MAD, 3 runs (108 to 135 atoms): 568 to 631 s each on 16 vCPUs (AMD EPYC).", "r²SCAN relaxation in our DFT code, 2 runs (108 to 135 atoms): 63 to 110 s each on 16 vCPUs (AMD EPYC).", "r²SCAN single point in our DFT code (108 atoms): 260 s on 16 vCPUs (AMD EPYC).", "r²SCAN single point in our DFT code (135 atoms): 144 s on 16 vCPUs (AMD EPYC)."]}